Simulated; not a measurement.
{"formula": "BaCa5Te6", "space_group": "C2/m", "property": "point defect", "of": {"defect": "interstitial H"}, "method": {"name": "DD-RSH-CAM supercell at one k-point, with the atoms held where r²SCAN+rVV10 left them after a search in PBEsol, and corrected for its size", "program": "VASP 6.6.1, with our DFT code for the band gap and the permittivities, and pydefect 0.10.1 for the correction", "known_error": "Hydrogen's levels were 0.13 eV from measured ones on average in eight semiconductors."}, "notes": ["Charges from +1 to −1 were calculated, in a supercell of 48 atoms whose images lie 12.1 Å apart. There, at one mean-value k-point, away from Γ, VASP relaxed twelve defect structures with PBEsol, and then, with r²SCAN+rVV10, the best at each charge that the defect held. A relaxation stops, often at its first step in the second functional, once it is predicted to gain under 4 meV more in the first or 8 meV in the second, and that gain is counted. One that runs out of steps may have up to 50 meV left. The size correction (after Kumagai and Oba) uses a static permittivity of 11.7 to 12.0 by axis.", "VASP then ran DD-RSH-CAM on four of the defect's structures and on the perfect cell, with the atoms held. Those are the states that were stable in r²SCAN or might become so, and the hybrid hasn't tested any other charge. The valence-band top is the perfect cell's highest level, moved by r²SCAN's step from its k-point to the true top, and the gap of 2.7 eV is DD-RSH-CAM's by our DFT code. These values leave out spin–orbit coupling, which narrows the ground state's gap by 0.26 eV. DD-RSH-CAM's share of exact exchange falls from 100% at short range to 17% at long range, which is the inverse of the crystal's electronic permittivity, and is half way between at 0.4 Å.", "Only its likeliest places were calculated, so a lower one may have been missed. Only the nearest neighbours are listed, so longer bonds may be left out.", "The remaining notes are on the crystal's structure and ground state.", "The gap in r²SCAN+rVV10 is typically 20 to 30% too narrow, by our tests.", "With spin–orbit coupling a gap in r²SCAN+rVV10 is usually too narrow, so it needn't be nearer the real one than the gap without."], "values": {"host_band_gap_eV": 2.68, "stable_charges": [1, -1], "transition_levels": [{"charges": "+1/-1", "above_valence_band_eV": 1.36, "below_conduction_band_eV": 1.32}]}, "structure": {"cell": {"a": 7.926, "b": 13.724, "c": 7.918, "beta": 109.57}, "sites": [["Ba", "2a", 0, 0, 0], ["Ca", "2d", 0, 0.5, 0.5], ["Ca", "4g", 0, 0.3323, 0], ["Ca", "4h", 0, 0.1632, 0.5], ["Te", "4i", 0.2622, 0, 0.7416], ["Te", "8j", 0.2391, 0.3257, 0.7414]], "relaxed_in": "r²SCAN+rVV10", "starting_structure": "a calculated one from the Alexandria database"}, "ground_state": {"method": "r²SCAN+rVV10", "program": "our DFT code", "energy_above_hull_meV_per_atom": 25, "magnetic_order": "none"}, "notes_on_the_results": {"notes": ["As the Fermi level rises through the gap, the defect's charge goes from +1 to −1. (+1/−1) lies 1.36 eV above the valence-band top and 1.32 eV below the conduction-band bottom. It takes more than one electron at once (negative U), and there the charge 0 lies 0.41 eV higher.", "Counting from the valence-band top, the study from r²SCAN+rVV10's energies, in HSE06's gap of 2.3 eV, has (+1/−1) at 1.06 eV. That puts (+1/−1) 1.20 eV below HSE06's conduction-band bottom.", "At a charge of +1, it has 1 Te at 1.73 Å. At a charge of −1, it has 3 Ca at 2.39 to 2.49 Å and 1 Ba at 2.63 Å."]}, "run_times": {"this_property": ["Our DFT code, r²SCAN DFPT permittivity and Born charges with their ground state (12 atoms, 36 k-points, further k-points of its own for the field's response): 49 s on 16 vCPUs (AMD EPYC).", "Our DFT code, RPA@r²SCAN dielectric matrix at one q-point with its ground state (12 atoms, 1 k-point, 1,693 empty bands, 150 eV screening cutoff): 42 s on 16 vCPUs (Intel Xeon).", "Our DFT code, DD-RSH-CAM single point (12 atoms, 3×3×3 k-mesh): 2.4 min on 16 vCPUs (Intel Xeon).", "Our DFT code, DD-RSH-CAM's screened stand-in single point with band energies, 2 runs (12 atoms, 3×3×3 k-mesh): 3.0 min (bands at 1 k-point) and 3.1 min (bands at 3 k-points) on 16 vCPUs (Intel Xeon).", "Our DFT code, r²SCAN single point, 2 runs (12 atoms): 14 s (3×3×3 k-mesh) and 36 s (96 k-points) on 4 vCPUs (AMD EPYC).", "Our DFT code, r²SCAN single point with band energies, 2 runs (12 atoms, 3×3×3 k-mesh): 14 s (bands at 52 k-points) and 16 s (bands at 80 k-points) on 16 vCPUs (AMD EPYC).", "Our DFT code, r²SCAN single point with band energies (12 atoms, 3×3×3 k-mesh, bands at 26 k-points): 26 s on 4 vCPUs (AMD EPYC).", "Our DFT code, HSE06 single point with band energies, 2 runs (12 atoms, 3×3×3 k-mesh): 2.3 min (bands at 1 k-point) and 3.0 min (bands at 3 k-points) on 16 vCPUs (Intel Xeon).", "Our DFT code, r²SCAN single point with band energies (12 atoms, 60 k-points, bands at 4 k-points): 8 s on 4 vCPUs (AMD EPYC).", "Our DFT code, r²SCAN DFPT Γ-point phonons, permittivity and Born charges with their ground state (12 atoms, 36 k-points, further k-points of its own for the field's response): 2.3 min on 16 vCPUs (Intel Xeon).", "pydefect, finite-size charge corrections, 20 runs: 1 to 3 s each on 4 vCPUs, summing to 33 s.", "Its runs, timed or not, include those on the perfect crystal, and the semilocal search for the defect's structures."]}}